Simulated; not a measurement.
{"reaction": "W(CO)5(PEt3) → W(CO)5 + PEt3", "what": "Loss of PEt3 from pentacarbonyl(triethylphosphine)tungsten as a neutral molecule, in the gas", "ligands": {"CO": "carbonyl", "PEt3": "triethylphosphine"}, "about": "Each species is calculated as one uncharged molecule in vacuum, in its lowest form found, whatever its form in a real solid, liquid or vapour. Molecules are chosen to fill series, and some have never been made.", "series": ["Loss of PEt3 from M(CO)5(PEt3) as a neutral molecule, in the gas", "Loss of L from W(CO)5L as a neutral molecule, in the gas"], "method": {"program": "The DFT code, in Gaussian basis sets, with all electrons and scalar relativity (X2C).", "structures": "Shapes, conformers and spins were searched with the learned potential OrbMol-v2. The lowest few of each spin were then relaxed in PBE0-D3(BJ), which also gave the harmonic vibrations. That used x2c-TZVPPall on C and H, and the energies' basis on other atoms.", "energies": "Single points on those structures, each with a search for lower electronic states, in x2c-TZVPPall (quadruple zeta from K on) with added diffuse functions, and with no counterpoise correction. Open shells are unrestricted, and so is a singlet where that lowers it. Each species has the spin that is lowest in ωB97M-V, which is the main method. ωB97M(2) is a double hybrid. Its second-order term can fail badly for a partly filled d shell, above all in the first row.", "CCSD(T)": "On restricted Hartree–Fock orbitals, in x2c-TZVPPall, plus MP2's change on going to x2c-QZVPPall with added diffuse functions. Hf to Hg instead have cc-pwCVTZ-PP and cc-pwCVQZ-PP, with core potentials. The valence is correlated, with any shells just under it, and the rest is frozen. It isn't extrapolated to a complete basis.", "thermal_terms": "An ideal gas at 1 bar, of rigid rotors with PBE0-D3(BJ)'s unscaled harmonic vibrations. The entropy of modes under about 100 cm⁻¹ is damped by Grimme's formula. Only one conformer counts, so entropies and free energies of floppy molecules are rough. All the methods share these terms, and the spin–orbit shift.", "charges_and_bond_orders": "Intrinsic charges and spin populations come from the DFT code's own form of intrinsic atomic orbitals, and bond orders are Wiberg–Mayer indices in similar orbitals.", "spin_orbit_coupling": "Its shift is that of self-consistent two-component PBE0, in a triple-zeta basis with spin–orbit core potentials on heavy atoms. A light degenerate radical has its first-order lowering instead, and a free F, Cl or Br atom has its hydride's shift plus that lowering (an atom's from the DFT code's built-in PBE atom)."}, "check_against_measurements": "On 25 measured binding enthalpies of neutral ligands (mostly CO on transition metals, and amines and ethers on group 13), ωB97M-V is off by a mean of 13 kJ/mol (12%), and misses the marks that were set beforehand. Its changes between like molecules are 52% off, and 23 of the 27 clear ones have the right sign. The other methods' mean errors are PBE0-D3(BJ) 14% (a miss), r²SCAN-D4 17% (a miss), ωB97M(2) 27% (a miss), CCSD(T) 9.9% on 18. CCSD(T)'s leaves out 2 cases with a free Cu atom or opposed spins, withheld by a rule made after this check showed that such values can be far off.", "check_of_the_search": "Of 139 random reactions that were searched again, with 2.5 times the effort and other random starts, 0 of 263 species and 2 of 32 saddles came out over 4 kJ/mol lower. The largest fall in a barrier was 41 kJ/mol (13%). The reaction enthalpies moved by a mean of 0.1 kJ/mol (0.04%). That leaves out 1 whose repeat hadn't ended.", "products_less_reactants": {"enthalpy_at_298_K_kJ_per_mol": {"ωB97M-V": 230.7, "PBE0-D3(BJ)": 239.4, "r²SCAN-D4": 228.2, "ωB97M(2)": 243.5, "CCSD(T)": 232.6}, "agreement": "The 5 values agree on its sign. They span 15 kJ/mol, or 7% of ωB97M-V's.", "its_parts_kJ_per_mol": {"ωB97M-V electronic energy": 239.4, "spin–orbit shift": -0.9, "PBE0-D3(BJ) zero-point energy": -7.6, "heating to 298 K": -0.3}, "PBE0-D3(BJ)_entropy_at_298_K_J_per_mol_K": 191, "ωB97M-V_Gibbs_energy_at_1_bar_kJ_per_mol": {"298 K": 174, "500 K": 133, "700 K": 93}, "D3(BJ)_dispersion's_part_of_PBE0's_value_kJ_per_mol": 44.4}, "the_broken_bond_in_PBE0-D3(BJ)": {"ligand": "PEt3", "distances_Å": {"W–P": 2.506}, "bond_order": 0.49, "relaxed_force_constant_N_per_m": 148, "ligand's_intrinsic_charge_e": 0.34, "ligand's_Bader_charge_e": 0.18, "electronic_energy_to_part_the_unrelaxed_fragments_kJ_per_mol": 260, "their_relaxation_afterwards_kJ_per_mol": {"the rest": -7, "the ligand": -5}}, "ceilings_on_the_rate": {"method": "A rough ceiling, as no path was searched: the equilibrium constant, times the rate at which the two products would rejoin if every collision of hard spheres 5 Å across did so, and at most kT/h. A barrier to rejoining, a change of spin or the need to line up makes the real rate lower, perhaps by powers of ten. It's the forward rate alone, in the high-pressure limit, so a small molecule at a reactor's pressure can be far slower, and a surface far faster. The rates aren't checked against measurements, and an error of 10 kJ/mol changes one 8-fold at 300 °C. The methods share their entropies, whose error can be tenfold too, and isn't in the spread.", "200 °C": {"log10_of_the_rate_per_s": {"ωB97M-V": -5.7, "PBE0-D3(BJ)": -6.7, "r²SCAN-D4": -5.4, "ωB97M(2)": -7.1, "CCSD(T)": -5.9}, "spread_across_methods_in_powers_of_ten": 1.7, "in_ωB97M-V": {"set_by": "the products' parting", "ΔH_kJ_per_mol": 228, "log10_of_the_prefactor_of_exp(−ΔH/RT)_per_s": 19.5}}, "300 °C": {"log10_of_the_rate_per_s": {"ωB97M-V": -1.2, "PBE0-D3(BJ)": -2.0, "r²SCAN-D4": -1.0, "ωB97M(2)": -2.4, "CCSD(T)": -1.4}, "spread_across_methods_in_powers_of_ten": 1.4, "in_ωB97M-V": {"set_by": "the products' parting", "ΔH_kJ_per_mol": 227, "log10_of_the_prefactor_of_exp(−ΔH/RT)_per_s": 19.4}}, "400 °C": {"log10_of_the_rate_per_s": {"ωB97M-V": 1.9, "PBE0-D3(BJ)": 1.2, "r²SCAN-D4": 2.1, "ωB97M(2)": 0.9, "CCSD(T)": 1.7}, "spread_across_methods_in_powers_of_ten": 1.2, "in_ωB97M-V": {"set_by": "the products' parting", "ΔH_kJ_per_mol": 225, "log10_of_the_prefactor_of_exp(−ΔH/RT)_per_s": 19.4}}}, "species": [{"species": "W(CO)5(PEt3)", "name": "pentacarbonyl(triethylphosphine)tungsten", "formula": "C11H15O5PW", "spin": "singlet", "spins_tried": ["singlet", "triplet", "quintet"], "starts_relaxed": {"by the learned potential": 62, "by DFT, until clearly higher": 6}, "in_PBE0-D3(BJ)": {"bonds_to_the_centre": [{"ligand": "CO", "count": 4, "distances_Å": {"W–C": 2.033}, "bond_order": 0.86, "relaxed_force_constant_N_per_m": 256, "ligand's_intrinsic_charge_e": -0.1}, {"ligand": "CO", "count": 1, "distances_Å": {"W–C": 2.006}, "bond_order": 0.94, "relaxed_force_constant_N_per_m": 291, "ligand's_intrinsic_charge_e": -0.08}, {"ligand": "PEt3", "count": 1, "distances_Å": {"W–P": 2.506}, "bond_order": 0.49, "relaxed_force_constant_N_per_m": 148, "ligand's_intrinsic_charge_e": 0.34}], "angles_degrees": {"C–W–C": [89, 90, 91, 179], "C–W–P": [89, 90, 179]}, "centre's_charge_e": {"intrinsic": 0.13, "Bader": 1.44}, "dipole_moment_D": 6.25, "highest_filled_level_eV": -6.32, "orbital_gap_eV": 4.96, "zero_point_energy_kJ_per_mol": 639.2, "entropy_at_298_K_J_per_mol_K": 662, "strongest_harmonic_infrared_bands_[cm⁻¹,km/mol]": [[412, 132], [599, 106], [2042, 4204], [2057, 1114], [2166, 230]], "atoms_Å": "W 0.000 0.000 0.000; C 1.846 0.515 0.681; O 2.882 0.803 1.069; C 0.598 -1.935 -0.177; O 0.931 -3.025 -0.273; C -1.862 -0.501 -0.646; O -2.913 -0.775 -1.003; C 0.576 0.367 -1.886; O 0.908 0.575 -2.961; C -0.630 1.923 0.202; O -0.993 3.001 0.317; C 0.212 1.859 3.653; C -1.001 0.973 3.429; P -0.675 -0.484 2.365; C -2.223 -1.439 2.587; C -2.171 -2.844 2.011; C 0.578 -1.444 3.299; C 0.245 -1.780 4.742; H 1.004 1.329 4.186; H 0.628 2.214 2.710; H -0.058 2.733 4.246; H -1.407 0.620 4.381; H -1.798 1.533 2.934; H -3.009 -0.855 2.101; H -2.462 -1.464 3.654; H -1.421 -3.457 2.513; H -3.135 -3.340 2.128; H -1.932 -2.832 0.948; H 1.505 -0.870 3.234; H 0.755 -2.352 2.717; H -0.660 -2.384 4.820; H 0.100 -0.882 5.345; H 1.057 -2.349 5.197"}}, {"species": "W(CO)5", "name": "pentacarbonyltungsten", "formula": "C5O5W", "spin": "singlet", "spins_tried": ["singlet", "triplet", "quintet"], "starts_relaxed": {"by the learned potential": 42, "by DFT, until clearly higher": 4}, "in_PBE0-D3(BJ)": {"bonds_to_the_centre": [{"ligand": "CO", "count": 4, "distances_Å": {"W–C": 2.04}, "bond_order": 0.85, "relaxed_force_constant_N_per_m": 238, "ligand's_intrinsic_charge_e": -0.05}, {"ligand": "CO", "count": 1, "distances_Å": {"W–C": 1.928}, "bond_order": 1.28, "relaxed_force_constant_N_per_m": 385, "ligand's_intrinsic_charge_e": -0.04}], "angles_degrees": {"C–W–C": [89, 90, 178, 179]}, "centre's_charge_e": {"intrinsic": 0.23, "Bader": 1.46}, "dipole_moment_D": 2.82, "highest_filled_level_eV": -6.98, "orbital_gap_eV": 3.47, "zero_point_energy_kJ_per_mol": 109.6, "entropy_at_298_K_J_per_mol_K": 443, "strongest_harmonic_infrared_bands_[cm⁻¹,km/mol]": [[397, 120], [589, 36], [621, 58], [2041, 1027], [2072, 4832]], "atoms_Å": "W 0.000 0.000 0.000; C 0.939 -1.096 -1.442; O 1.513 -1.698 -2.220; C -0.891 1.103 1.466; O -1.339 1.726 2.309; C 1.702 0.277 0.862; O 2.717 0.443 1.375; C -0.261 -1.689 1.114; O -0.358 -2.623 1.759; C 0.305 1.697 -1.091; O 0.524 2.650 -1.675"}}, {"species": "PEt3", "name": "triethylphosphine", "formula": "C6H15P", "smiles": "CCP(CC)CC", "spin": "singlet"}], "run_times": ["search over shapes, conformers and spins, with the learned potential OrbMol-v2, 3 runs (11 to 33 atoms): 41 to 1,261 s each on 4 vCPUs (AMD EPYC).", "PBE0-D3(BJ) relaxations and vibrations, in the DFT code (33 atoms): 3,782 s on 16 vCPUs (AMD EPYC).", "single points in four functionals, with PBE0's charges and bond orders, in the DFT code (33 atoms): 451 s on 16 vCPUs (AMD EPYC).", "PBE0-D3(BJ) relaxations and vibrations, in the DFT code, 2 runs (11 to 22 atoms): 71 to 1,379 s each on 8 vCPUs (AMD EPYC).", "single points in four functionals, with PBE0's charges and bond orders, in the DFT code, 2 runs (11 to 22 atoms): 69 to 186 s each on 8 vCPUs (AMD EPYC).", "PBE0 single points without and with spin–orbit coupling, in the DFT code (33 atoms): 110 s on 16 vCPUs (Intel Xeon).", "CCSD(T) in a triple-zeta basis, and MP2 in a quadruple-zeta one, in the DFT code (33 atoms): 170 s on one H200.", "PBE0 single points without and with spin–orbit coupling, in the DFT code, 2 runs (11 to 22 atoms): 8 s each on 8 vCPUs (AMD EPYC).", "CCSD(T) in a triple-zeta basis, and MP2 in a quadruple-zeta one, in the DFT code, 2 runs (11 to 22 atoms): 247 to 418 s each on 16 vCPUs (AMD EPYC).", "PBE0-D3(BJ) single points of the two unrelaxed fragments, in the DFT code (11 atoms): 15 s on 16 vCPUs (AMD EPYC)."]}